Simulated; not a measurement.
{"formula": "BaGa2SiSe6", "space_group": "P1", "property": "infrared spectrum", "method": {"name": "r²SCAN+rVV10, from the harmonic vibrations at Γ and the Born charges, with the response to a field in r²SCAN", "program": "dft", "known_error": "In our tests of r²SCAN on 200 measured infrared and Raman lines of 41 crystals, half of the frequencies were within 1.6% and nine in ten within 7%, soft ones worst, but no intensity was compared with a measurement."}, "notes": ["By symmetry, the optical modes are 27A, seen in both Raman and infrared spectra.", "Only a few kinds of bond are examined in naming a mode's motion, so it may also stretch others.", "The lines are at their harmonic, transverse frequencies. Stability away from Γ wasn't calculated. Intensities are areas, averaged over directions and for a mole of the formula as it's written. A relative one has the largest as 100. Only the main shares of the kinetic energy are given.", "The remaining notes are on the crystal's structure and ground state.", "The gap in r²SCAN+rVV10 is typically 20 to 30% too narrow, by our tests."], "caution": "Some of these results are doubtful; see the notes after them.", "structure": {"cell": {"a": 6.411, "b": 6.518, "c": 6.644, "alpha": 98.99, "beta": 103.7, "gamma": 98.1}, "sites": [["Ba", "1a", 0, 0, 0], ["Ga", "1a", 0.5352, 0.395, 0.8318], ["Ga", "1a", 0.7988, 0.5354, 0.423], ["Si", "1a", 0.3809, 0.8255, 0.5637], ["Se", "1a", 0.1252, 0.5983, 0.2958], ["Se", "1a", 0.244, 0.131, 0.5821], ["Se", "1a", 0.4367, 0.7412, 0.8892], ["Se", "1a", 0.5724, 0.2576, 0.1487], ["Se", "1a", 0.6999, 0.8804, 0.4719], ["Se", "1a", 0.8844, 0.4487, 0.7651]], "relaxed_in": "r²SCAN+rVV10", "starting_structure": "a calculated one from the Materials Project"}, "values": {"infrared_active_lines": 27, "strongest_line_cm-1": 426, "its_intensity_km_per_mol": 350, "total_intensity_km_per_mol": 2293, "highest_polar_longitudinal_frequency_cm-1": 447, "lines": [{"frequency_cm-1": 51, "symmetry": "A", "relative_intensity": 14, "raman_active": true, "kinetic_energy": "Ba 77%, Se 16%"}, {"frequency_cm-1": 53, "symmetry": "A", "relative_intensity": 19, "raman_active": true, "kinetic_energy": "Ba 78%, Se 16%"}, {"frequency_cm-1": 60, "symmetry": "A", "relative_intensity": 16, "raman_active": true, "kinetic_energy": "Ba 70%, Se 19%"}, {"frequency_cm-1": 73, "symmetry": "A", "relative_intensity": 4, "raman_active": true, "kinetic_energy": "Se 81%"}, {"frequency_cm-1": 80, "symmetry": "A", "relative_intensity": 2, "raman_active": true, "kinetic_energy": "Se 77%, Ga 19%"}, {"frequency_cm-1": 82, "symmetry": "A", "relative_intensity": 2, "raman_active": true, "kinetic_energy": "Se 90%"}, {"frequency_cm-1": 88, "symmetry": "A", "relative_intensity": 4, "raman_active": true, "kinetic_energy": "Se 92%"}, {"frequency_cm-1": 92, "symmetry": "A", "relative_intensity": 9, "raman_active": true, "kinetic_energy": "Se 84%"}, {"frequency_cm-1": 94, "symmetry": "A", "relative_intensity": 2, "raman_active": true, "kinetic_energy": "Se 74%, Ga 21%"}, {"frequency_cm-1": 109, "symmetry": "A", "relative_intensity": 14, "raman_active": true, "kinetic_energy": "Se 68%, Ga 30%"}, {"frequency_cm-1": 120, "symmetry": "A", "relative_intensity": 15, "raman_active": true, "kinetic_energy": "Se 78%, Ga 20%"}, {"frequency_cm-1": 122, "symmetry": "A", "relative_intensity": 0, "raman_active": true, "kinetic_energy": "Se 62%, Ga 37%"}, {"frequency_cm-1": 128, "symmetry": "A", "relative_intensity": 10, "raman_active": true, "kinetic_energy": "Se 76%, Ga 17%"}, {"frequency_cm-1": 142, "symmetry": "A", "relative_intensity": 1, "raman_active": true, "kinetic_energy": "Se 82%"}, {"frequency_cm-1": 146, "symmetry": "A", "relative_intensity": 3, "raman_active": true, "kinetic_energy": "Se 77%"}, {"frequency_cm-1": 190, "symmetry": "A", "relative_intensity": 1, "raman_active": true, "kinetic_energy": "Se 96%"}, {"frequency_cm-1": 200, "symmetry": "A", "relative_intensity": 3, "raman_active": true, "kinetic_energy": "Se 96%"}, {"frequency_cm-1": 222, "symmetry": "A", "relative_intensity": 11, "raman_active": true, "kinetic_energy": "Se 85%, Ga 15%"}, {"frequency_cm-1": 225, "symmetry": "A", "relative_intensity": 41, "raman_active": true, "kinetic_energy": "Se 62%, Ga 37%", "motion": "stretches Ga–Se"}, {"frequency_cm-1": 236, "symmetry": "A", "relative_intensity": 54, "raman_active": true, "kinetic_energy": "Se 55%, Ga 45%", "motion": "stretches Ga–Se"}, {"frequency_cm-1": 251, "symmetry": "A", "relative_intensity": 23, "raman_active": true, "kinetic_energy": "Se 54%, Ga 46%", "motion": "stretches Ga–Se"}, {"frequency_cm-1": 253, "symmetry": "A", "relative_intensity": 80, "raman_active": true, "kinetic_energy": "Ga 56%, Se 44%", "motion": "stretches Ga–Se"}, {"frequency_cm-1": 264, "symmetry": "A", "relative_intensity": 39, "raman_active": true, "kinetic_energy": "Ga 53%, Se 47%", "motion": "stretches Ga–Se"}, {"frequency_cm-1": 272, "symmetry": "A", "relative_intensity": 29, "raman_active": true, "kinetic_energy": "Ga 63%, Se 37%", "motion": "stretches Ga–Se"}, {"frequency_cm-1": 404, "symmetry": "A", "relative_intensity": 81, "raman_active": true, "kinetic_energy": "Si 82%, Se 17%", "motion": "stretches Si–Se"}, {"frequency_cm-1": 426, "symmetry": "A", "relative_intensity": 100, "raman_active": true, "kinetic_energy": "Si 83%, Se 16%", "motion": "stretches Si–Se"}, {"frequency_cm-1": 436, "symmetry": "A", "relative_intensity": 76, "raman_active": true, "kinetic_energy": "Si 83%, Se 17%", "motion": "stretches Si–Se"}]}, "ground_state": {"method": "r²SCAN+rVV10", "program": "dft", "energy_above_hull_meV_per_atom": 0, "magnetic_order": "none"}, "notes_on_the_results": {"notes": ["The second strongest line, at 404 cm⁻¹, is 81% as strong as the strongest, so a small error could make them change places.", "The Born charges, as means over directions and each element's atoms, are 3.07 for Ba, 2.56 for Ga, 2.57 for Si and −1.79 for Se. A line's dipole needn't follow from the mean Born charges, since their principal values run from −2.61 to −1.17 for Se."]}, "run_times": {"this_property": ["r²SCAN+rVV10 finite-difference Γ-point phonons with their ground state (10 atoms, 60 k-points): 4.6 min on 16 vCPUs (AMD EPYC).", "r²SCAN DFPT permittivity and Born charges with their ground state (10 atoms, 60 k-points, further k-points of its own for the field's response): 48 s on 16 vCPUs (AMD EPYC).", "Together these used 86 vCPU-minutes."]}}